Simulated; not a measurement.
{"material": "amorphous Ta₅₀N₃₀Si₂₀", "nominal_atomic_percent": {"N": 30, "Si": 20, "Ta": 50}, "how_its_cells_were_made": "The learned potential PET-MAD-S 1.6 cooled 6 melts of about 100 atoms (starting temperature 3900 to 4300 K) at 86 to 94 K/ps, with its pressure corrected to DFT's, to 45% of their starting temperature, and then to 300 K in a few ps. VASP, in r²SCAN at one k-point, without spin, then relaxed each glass's atoms and volume at 0 K. Springs keep nitrogen atoms from pairing while a cell is hot, so a real melt might lose that nitrogen as gas. So fast a quench leaves more disorder than a real glass has, and the composition may really crystallise or unmix. A quench can leave far fewer Si–N bonds than a sputtered film has.", "cell": "Number 3 of 4. One cell's values scatter about the glass's.", "atoms_in_the_cell": {"N": 30, "Si": 20, "Ta": 50}, "structure": {"method": "A learned potential's quench, relaxed in r²SCAN by VASP.", "cubic_cell_side_angstrom": 11.157, "positions_angstrom": {"N": [[0.82, 6.13, 1.81], [8.4, 0.16, 5.73], [2.5, 0.05, 9.72], [0.93, 1.34, 7.59], [10.1, 10.05, 9.85], [5.65, 7.27, 3.19], [5.59, 2.93, 9.31], [2.06, 2.7, 3.39], [3.67, 7.43, 5.25], [1.89, 9.78, 7.03], [7.84, 11.14, 9.04], [11.1, 9.31, 3.89], [5.12, 0.75, 7.81], [9.3, 4.7, 8.83], [3.21, 2.29, 6.2], [0.62, 10.95, 1.67], [7.56, 9.1, 3.9], [8.66, 5.52, 6.13], [3.17, 4.93, 2.79], [2.66, 9.53, 1.15], [1.56, 0.32, 4.23], [3.18, 2.33, 10.9], [5.21, 3.64, 1.24], [4.2, 8.91, 8.5], [8.11, 2.52, 8.48], [1.33, 8.55, 9.85], [10.43, 10.57, 7.47], [8.93, 6.68, 3.47], [6.66, 4.69, 2.92], [9.06, 8.23, 0.91]], "Si": [[2.64, 4.69, 8.82], [4.37, 9.99, 4.12], [5.87, 9.62, 0.31], [6.24, 6.32, 11.03], [6.46, 3.16, 5.63], [5.49, 7.25, 4.96], [7.25, 1.61, 1.44], [7.39, 7.74, 9.61], [11.14, 4.38, 8.77], [9.41, 5.35, 10.49], [9.34, 2.16, 0.24], [3.54, 6.59, 11.09], [9.65, 3.44, 2.46], [10.59, 3.27, 4.85], [0.48, 2.69, 0.63], [9.02, 0.31, 2.02], [4.92, 0.66, 1.07], [6.76, 7.93, 7.27], [0.19, 6.89, 6.33], [1.12, 5.17, 5.13]], "Ta": [[9.28, 6.63, 7.96], [0.05, 7.24, 3.75], [5.95, 10.01, 8.65], [6.51, 5.49, 6.64], [0.87, 10.35, 8.86], [4.96, 0.95, 5.66], [3.13, 5.95, 6.56], [7.32, 8.08, 2.13], [7.31, 1.09, 7.13], [10.39, 1.03, 6.14], [8.85, 9.43, 8.12], [8.47, 7.52, 5.34], [1.56, 2.22, 9.49], [1.92, 9.74, 3.07], [0.91, 4.31, 2.78], [7.45, 4.17, 0.98], [4.99, 5.6, 2.09], [4.46, 3.29, 7.61], [3.47, 3.73, 4.64], [2.72, 6.75, 3.62], [8.3, 1.8, 4.26], [7.15, 4.4, 9.14], [8.22, 4.79, 4.15], [3.19, 3.18, 1.57], [4.76, 6.79, 8.72], [4.63, 4.31, 10.54], [10.48, 9.4, 1.88], [1.35, 3.28, 6.87], [0.04, 9.35, 6.02], [8.29, 10.02, 11.01], [2.17, 0.45, 6.1], [9.82, 6.29, 1.62], [4.34, 1.11, 9.68], [1.05, 5.12, 10.99], [4.33, 8.4, 1.86], [9.78, 0.9, 8.9], [2.25, 0.47, 0.69], [0.3, 1.41, 2.98], [6.46, 10.74, 2.82], [8.98, 3.6, 6.96], [1.39, 7.82, 0.85], [10.33, 8.01, 10.31], [7.09, 1.63, 10.06], [5.79, 2.78, 3.09], [3.78, 9.03, 6.56], [1.22, 6.83, 8.67], [6.63, 9.85, 5.6], [9.24, 10.23, 4.24], [3.35, 1.09, 3.27], [3.41, 9.2, 10.32]]}}, "density": {"method": "The volume that VASP's r²SCAN gave after the learned potential's quench.", "known_error": "Against 31 measured amorphous metals it was 3% high on average, and its root-mean-square error in a change was 9%.", "g_per_cm3": 12.0}, "resistivity": {"method": "Calculated by the Kubo–Greenwood formula, in r²SCAN without spin, by our plane-wave PAW DFT code, at 500 eV on a shifted 3×3×3 mesh. The formula's delta function is broadened to a half-width of 0.1 eV at 1/e of its height. The conductivity is averaged over the axes. The structure is VASP's relaxed one, with no thermal motion, so the temperature enters only by the Fermi function. Spin–orbit coupling, localisation beyond the cell, and a real sample's impurities, voids and surfaces are left out.", "known_error": "It narrowly missed our bar on 93 measured amorphous metals with under 40% of Mn, Fe and Co. It was about 10% low on average, and the root-mean-square error of the logarithm was 26% (32% among films), against 53% for one constant. By a split made afterwards, the 71 that are based on transition metals give 21% against 28%, with 83% of clearly different pairs in the right order, where our bar is 85%. All ten that measure over 300 µΩ cm came out at 0.4 to 0.7 of that. Only one of the 93 held nitrogen, and none was a boride or phosphide of an early transition metal.", "cautions": ["Some of these results are doubtful; see the notes after them."], "at_300_k_microohm_cm": 271.0, "at_other_broadenings_microohm_cm": {"0.05 eV": 310.0, "0.2 eV": 253.0, "0.4 eV": 234.0}, "notes_on_the_results": {"cautions": ["In this cell, the program found no broadening at which the conductivity is level at 300 K.", "The ten checked alloys that were calculated at over 200 µΩ cm came out at 0.5 to 1.4 of their measured values, and mostly too low."]}}, "density_of_states": {"method": "Our sums over the same levels, in r²SCAN without spin, by our plane-wave PAW DFT code, each broadened by exp(−x²/s²) with s = 0.15 eV, and counting both spins.", "known_error": "It wasn't checked against measurements. A measured Sommerfeld coefficient is larger than the bare one, by the electrons' coupling to vibrations and spins.", "at_the_fermi_level_per_ev_and_atom": 0.36}, "run_times": ["r²SCAN ground state and Kubo–Greenwood sums in our DFT code (100 atoms): 181 s on 16 vCPUs (AMD EPYC)."]}